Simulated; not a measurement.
{"formula": "Mn3Si", "space_group": "Pmm2", "property": "plasma frequency and Fermi velocity", "method": {"name": "r²SCAN", "program": "The DFT code and BoltzTraP2 26.3.1", "known_error": "In our tests on 28 metals, its plasma frequencies missed the measured ones by 13% in the median and were mostly too high, most of all in the magnets Fe and FeSn, at 1.7 and 2.6 times the measured."}, "notes": ["BoltzTraP2 interpolated the bands from 325 irreducible k-points. The sums over the Fermi surface are at 300 K, without spin–orbit coupling. The plasma frequency is Drude's, unscreened. All electrons are taken to have one mean free path λ, which isn't calculated. Correlations that make electrons heavier are left out.", "These are the figures of the magnetic order that is given, and can change much with that order.", "The remaining notes are on the crystal's structure and ground state.", "Another structure of this formula, one from the Materials Project in space group I4mm, lies 59 meV per atom below the crystal.", "r²SCAN can give a metal moments that are too large, or that the real one lacks, and can choose the wrong order.", "r²SCAN's large moments on Mn made several metals' volumes over 5% too large in our tests."], "caution": "The crystal's structure or ground state is in some doubt; see the notes after the results.", "values": {"plasma_frequency_eV": 2.52, "rms_fermi_velocity_1e5_m_per_s": 2.22, "resistivity_times_mean_free_path_1e-16_ohm_m2": 18.4, "lowest_plasma_frequency_eV": 2.01, "highest_plasma_frequency_eV": 3.09, "resistivity_times_mean_free_path_along_best_axis_1e-16_ohm_m2": 13.6, "resistivity_times_mean_free_path_along_worst_axis_1e-16_ohm_m2": 24.8}, "structure": {"cell": {"a": 3.509, "b": 5.311, "c": 2.782}, "sites": [["Mn", "1a", 0, 0, 0], ["Mn", "2h", 0.5, 0.2587, 0.4563], ["Si", "1b", 0, 0.5, 0.953]], "relaxed_in": "r²SCAN", "starting_structure": "a calculated one from the Alexandria database"}, "ground_state": {"method": "r²SCAN", "program": "dft", "energy_above_hull_meV_per_atom": 121, "magnetic_order": "antiferromagnetic"}, "notes_on_the_results": {"notes": ["The plasma frequency is 3.09 eV along a, 2.34 along c and 2.01 along b, with a root mean square of 2.52. On their own k-mesh, these sums have 0.64 states per eV and atom at the Fermi level.", "The resistivity times λ is 13.6 × 10⁻¹⁶ Ω m² along a, 20.4 along c and 24.8 along b, with a harmonic mean of 18.4.", "The remaining notes are on the crystal's structure and ground state.", "The crystal's relaxation began in space group P4/mmm with 4 atoms in the primitive cell, and didn't keep that symmetry.", "The crystal lies 121 meV per atom above another structure of this formula, one from our own calculations in space group I4/mmm."]}, "run_times": {"this_property": ["r²SCAN single point with band energies, 3 runs (8 atoms, 840 k-points, spin-polarised): from 28 s (bands at 325 k-points) to 54 s (bands at 320 k-points) on 16 vCPUs (Intel Xeon), summing to 1.9 min.", "BoltzTraP2, band interpolation and Boltzmann transport, 2 runs (8 atoms, 14 bands): 6 s (129 irreducible k-points) and 7 s (325 irreducible k-points) on 4 vCPUs (AMD EPYC).", "Together these used 32 vCPU-minutes."]}}